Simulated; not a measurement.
{"formula": "RbTlCaCl4", "space_group": "I4mm", "property": "spin–orbit splittings at the band edges", "method": {"name": "r²SCAN with spin–orbit coupling", "program": "dft", "known_error": "In our tests on 11 semiconductors with no atom heavier than tellurium, r²SCAN's split-off energies were typically 5% under the measured ones (in Carrier and Wei, arXiv:cond-mat/0403409), while its gaps are usually too narrow, and its spin splittings have had only one test against measurement (Sakano et al., arXiv:1205.3005)."}, "notes": ["The bands, and so the gap, were made self-consistent with spin–orbit coupling, with no atom moved.", "Coordinates of k are in the reciprocal axes of the conventional cell.", "The remaining notes are on the crystal's structure and ground state.", "Without spin–orbit coupling, the gap in r²SCAN+rVV10 of a halide of Tl or Pb is typically about 10% too narrow.", "With spin–orbit coupling a gap in r²SCAN+rVV10 is usually too narrow, so it needn't be nearer the real one than the gap without."], "values": {"r²SCAN_gap_without_the_coupling_eV": 4.87, "r²SCAN_gap_with_the_coupling_eV": 4.42, "valence_top_at": "near k = (0.54, 0, 0.04)", "conduction_bottom_at": "near k = (0.48, 0, 0.02)", "valence_spin_splitting_meV": 18, "conduction_spin_splitting_meV": 51, "conduction_spin_splitting_coefficient_α_eV_Å": 0.36}, "structure": {"cell": {"a": 5.267, "c": 16.111}, "sites": [["Rb", "2a", 0, 0, 0], ["Tl", "2a", 0, 0, 0.2837], ["Ca", "2a", 0, 0, 0.6399], ["Cl", "2a", 0, 0, 0.47], ["Cl", "2a", 0, 0, 0.8057], ["Cl", "4b", 0, 0.5, 0.1379]], "relaxed_in": "r²SCAN+rVV10", "starting_structure": "a calculated one from the Alexandria database"}, "ground_state": {"method": "r²SCAN+rVV10", "program": "dft", "energy_above_hull_meV_per_atom": 53, "magnetic_order": "none"}, "notes_on_the_results": {"notes": ["Without the coupling, the conduction edge at the zone-boundary point k = (0.5, 0, 0.5) has three levels within 1.23 eV. With it, the second pair of levels there lies 1.21 eV higher than the first, and the third 1.82 eV higher. The closest fit to one threefold level has a split-off energy of 1.16 eV. That doesn't count as a value, since levels so far apart may be unrelated, and fit by chance.", "Without the coupling, the valence edge isn't a threefold level that lies clear of the other bands, so it gets no split-off energy.", "Spins at the valence edge: the band's two branches lie 18 meV apart. The edge lies 0.186 Å⁻¹ from the zone-boundary point k = (0.5, 0, 0.5), where time reversal makes them meet, and 18 meV higher than the band there. The mean of the two branches is higher at the edge too, and without the coupling the edge already lies 0.18 Å⁻¹ from that point. So it has been moved by something besides the splitting, and no linear coefficient describes it. Close to that point the band's branches part by 2αk, with α of 0.08 eV Å along [2 0 3], 0.06 along [0 1 0], and next to nothing at right angles to both, which doesn't count as the edge's.", "Spins at the conduction edge: the band's two branches lie 51 meV apart. The edge lies 0.189 Å⁻¹ from the zone-boundary point k = (0.5, 0, 0.5), where time reversal makes them meet, and 19 meV lower than the band there. Near that point they part by 2αk, with a linear coefficient α of 0.36 eV Å roughly along [1 0 0], 0.08 along [0 1 0], and next to nothing at right angles to both. The edge's offset is partly in a direction with less splitting, and parts the levels only as 0.094 Å⁻¹ would at the largest α. The spins keep mostly to one axis, along [0 1 0]. Their component along it makes up 96% of their squared length, with each direction of k weighted by its splitting squared. The points that are equivalent to it, or nearly, have other axes, and over them all the share is 48%. Rashba's pattern makes up 35% of the spins' squared length, with the same weights."]}, "run_times": {"this_property": ["r²SCAN single point, 2 runs (7 atoms): 7 s (36 k-points) and 12 s (200 k-points) on 4 vCPUs (Intel Xeon).", "r²SCAN single point with band energies, 3 runs (7 atoms, 36 k-points): from 9 s (bands at 11 k-points) to 22 s (bands at 51 k-points) on 4 vCPUs (Intel Xeon), summing to 44 s.", "r²SCAN+SOC single point with band energies (7 atoms, 36 k-points, with a search for the band edges over many further k-points): 13 s on 16 vCPUs (AMD EPYC).", "Together these used 7.7 vCPU-minutes."]}}